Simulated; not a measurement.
{"formula": "Bi4Ge3O12", "space_group": "I-43d", "property": "core-level shift in X-ray photoemission", "of": {"line": "Bi 4f", "reference": "bismuth, in space group 166"}, "method": {"name": "r²SCAN without spin–orbit coupling, with a core electron taken out of one atom in a supercell of 38 atoms, and the valence electrons relaxed (ΔSCF). Our own script subtracts the reference crystal's result", "program": "VASP 6.6.1, with our DFT code and pydefect 0.10.1 for a charged supercell's images", "known_error": "In our tests on 16 lines of oxides with a gap, 11 shifts were 0.4 to 1.5 eV above the measured ones, by 1.1 on average, and the others, which were Ti's and those of the narrow-gap Bi₂O₂Se, were up to 0.8 below them."}, "notes": ["The hole leaves the supercell charged. The screening part includes a correction of +0.59 eV for its periodic images, with the electrons' permittivity of 4.2 that our DFT code gives in r²SCAN.", "Counted from the valence band's top, as the known error's measurements of such crystals are too, a shift tells as much of that top as of the atom's charge. Counted from the Fermi level, as most spectra are, the line would lie higher by up to that top's real distance from the conduction band. The top is r²SCAN's, whose error differs between kinds of state, so a small shift between two crystals with unlike tops may be the functional's.", "A positive shift is a higher binding energy than the reference's. The initial-state part is from the level's depth in the ground state, and the screening part is positive where the hole is screened less well than in the reference. Satellites, vibrations and surfaces are left out.", "The level's depth is from the crystal's own cell, and the screening part from two runs of the supercell with the same settings, with the hole and without. There the hole's atom is a species of its own, and the others may have softer PAW files.", "The reference was calculated at its measured structure.", "The remaining notes are on the crystal's structure and ground state.", "With spin–orbit coupling a gap in r²SCAN is usually too narrow, so it needn't be nearer the real one than the gap without."], "caution": "Some of these results are doubtful; see the notes after them.", "values": {"binding_energy_from_the_valence_band_top_eV": 157.17, "binding_energy_shift_eV": 0.17, "initial_state_part_eV": -1.35, "screening_part_eV": 1.52, "counted_from": "the valence band's top", "reference_counted_from": "the Fermi level"}, "structure": {"cell": {"a": 10.543}, "sites": [["Bi", "16c", 0.0865, 0.0865, 0.0865], ["Ge", "12a", 0.375, 0, 0.25], ["O", "48e", 0.0383, 0.1237, 0.6804]], "relaxed_in": "r²SCAN", "starting_structure": "a measured one from the Crystallography Open Database"}, "ground_state": {"method": "r²SCAN", "program": "our DFT code", "energy_above_hull_meV_per_atom": 0, "magnetic_order": "none"}, "notes_on_the_results": {"notes": ["In the supercell of the reference, bismuth, the hole raises the Fermi level by 0.3 eV, so these energies may all be too low by up to that much.", "The remaining notes are on the crystal's structure and ground state.", "The ground state's band edges weren't searched for again with spin–orbit coupling, so its gap with that may be too wide.", "Without spin–orbit coupling, a wide gap in r²SCAN of an oxide of Bi is typically within about 10% of the measured edge of absorption."]}, "run_times": {"this_property": ["Our DFT code, r²SCAN DFPT permittivity and Born charges with their ground state (38 atoms, 3×3×3 k-mesh, 3×3×3 k-mesh for the density and further k-points of its own for the field's response): 25 s on 16 vCPUs (AMD EPYC).", "pydefect, image-charge correction: 2 s on 4 vCPUs (AMD EPYC).", "Its runs, timed or not, include those on its reference."]}}